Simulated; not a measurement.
{"formula": "Pb2Pt3O8", "space_group": "C2/m", "property": "refractive index and optical absorption", "method": {"name": "r²SCAN+rVV10 by independent particles, moved to HSE06's gap, without excitons, local fields, phonons or spin–orbit coupling", "program": "dft", "known_error": "In our tests on 54 crystals with direct gaps over 1.2 eV, it missed the refractive index measured below the gap by 3% on average, while Abbe numbers were about a quarter too high, and absorption near the edge was often only half the measured."}, "notes": ["Local fields would lower the index and the absorption most for light polarised perpendicular to its layers. In our tests on four layered semiconductors, that index less the one within the layers was 0.2 to 0.6 too high, so a large birefringence may be half the real one, and a small one many times too small or of the wrong sign. If p, d or f levels of Pb and Pt form a band edge, spin–orbit coupling mixes them, which can brighten a weak or forbidden transition, though not one that parity forbids, and can shrink the spread between polarisations.", "The onsets share the error of HSE06's gap. We have no test on such crystals, and in our tests on nine compounds of Pd, Pt or Ir without moments, none an oxide, fluoride or chloride, HSE06 missed the measured gap by 0.3 eV on average, either way.", "Coordinates of k are in the reciprocal axes of the conventional cell."], "caution": "Some of these results are doubtful; see the notes after them.", "values": {"refractive_index_at_long_wavelengths": 2.55, "electronic_permittivity": 6.51, "refractive_index_at_589_nm": 2.82, "refractive_index_at_589_nm_by_polarisation": {"along b": 2.72, "at 12° from a": 2.73, "at 32° from c": 2.99}, "birefringence_at_long_wavelengths": 0.176, "birefringence_at_589_nm": 0.269, "abbe_number": null, "onset_of_direct_absorption_at_1_per_μm_eV": 2.42, "onset_above_band_gap_eV": 0.37, "onset_of_direct_absorption_at_10_per_μm_eV": 2.48, "direct_absorption_at_589_nm_per_μm": 0, "efficiency_of_an_ideal_solar_cell_0.5_μm_thick_by_direct_absorption_percent": 11.6}, "structure": {"cell": {"a": 12.018, "b": 6.216, "c": 5.368, "beta": 110.53}, "sites": [["Pb", "4i", 0.2983, 0, 0.8424], ["Pt", "2a", 0, 0, 0], ["Pt", "4h", 0, 0.2513, 0.5], ["O", "4i", 0.0877, 0, 0.4011], ["O", "4i", 0.4063, 0, 0.5577], ["O", "8j", 0.0951, 0.227, 0.8922]], "relaxed_in": "r²SCAN+rVV10", "starting_structure": "a calculated one from the Open Quantum Materials Database"}, "ground_state": {"method": "r²SCAN+rVV10", "program": "dft", "energy_above_hull_meV_per_atom": 59, "magnetic_order": "none"}, "notes_on_the_results": {"notes": ["Every transition is moved up by 1.03 eV, which makes the least direct gap 2.42 eV, as in HSE06. The band gap in HSE06 is 2.05 eV, and without phonons nothing is absorbed between the two.", "The transition across r²SCAN+rVV10's least direct gap, at a point near k = (0.11, 0.5, −0.34), is weak: its Kane energy 2|p|²/m is 0.14 eV, as a mean over polarisations. The first transition at that point whose mean Kane energy is 1 eV or more lies 3.02 eV higher. But absorption is strong just above that gap, so the transition across the least direct gap doesn't describe the edge.", "Some polarisation reaches 1 per μm at 2.42 eV, and at 2.63 eV all of them do, a spread of 0.21 eV. The first polarisation lies at 52° from a and the last along b, 90° apart.", "Up to 9 eV, the mean ε₂, smoothed by 0.1 eV, has peaks of 8.2 at 6.8 eV and 8.3 at 7.5 eV.", "The mean index rises by 0.2913 from 656 to 486 nm, for an Abbe number of 6.2, which doesn't count, since the crystal absorbs at or near those wavelengths.", "Sunlight (AM1.5G) offers 13.5 mA/cm² above the band gap of 2.05 eV, of which a film 500 nm thick on a mirror, with no reflection at its front, absorbs 7.3 by direct transitions. With only the radiative loss of a perfect absorber with that gap, a film's efficiency would be 11.6%. With so indirect a gap a real film also absorbs with a phonon's help, as silicon does, and could be far more efficient.", "Spin–orbit coupling, which is left out, widens the least direct gap by 0.07 eV, and may move the onsets by as much.", "The remaining notes are on the crystal's structure and ground state.", "In our tests on compounds of Rh, Ir, Pd, Pt or Au with oxygen or a halogen, so narrow a gap in r²SCAN+rVV10 was typically 45 to 65% narrower than HSE06's, which may itself be too wide."]}, "run_times": {"this_property": ["HSE06 single point with band energies (13 atoms, 96 k-points, bands at 5 k-points): 50 s on 16 vCPUs (Intel Xeon).", "r²SCAN+rVV10 single point with independent-particle optics (13 atoms, 100 k-points, 121 bands, k·p interpolation between the k-points): 37 s on 4 vCPUs (AMD EPYC).", "r²SCAN+rVV10 single point with independent-particle optics (13 atoms, 100 k-points, 1 k-point for the optics, 33 empty bands): 21 s on 4 vCPUs (AMD EPYC).", "Together these used 17 vCPU-minutes."]}}